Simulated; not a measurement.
{"formula": "K2TlRhCl6", "space_group": "R-3", "property": "relaxed structure and formation energy", "method": {"name": "r²SCAN+rVV10", "program": "our DFT code"}, "notes": ["A learned potential took the relaxation's first steps, and DFT finished it. No distortion of lower symmetry was looked for, except any that an order of spins or orbitals brings, so the crystal may be unstable against one.", "The values with spin–orbit coupling rest on a further run, with no atom moved. All the others leave it out. In our tests on six compounds, our DFT code and VASP differed by 0.01 eV per atom on average in the coupling's effect on the formation energy.", "The hull is built from a list of measured and predicted phases of these elements, in the same method. Most of those were relaxed by a learned potential and then loosely by DFT, which in a few left the potential's cell as it was.", "In our tests the cohesive energies of 22 transition metals missed by 0.4 eV per atom on average, and a compound carries its elements' errors in proportion.", "Without spin–orbit coupling, which lowers free atoms of Tl, Pb, Bi and Po, the cohesive energy is too high.", "The formation energy is relative to bcc K, hcp Tl, fcc Rh and Cl₂ molecules.", "Our list of phases has no other structure of this formula, so none was compared.", "In our tests on compounds of Rh, Ir, Pd, Pt or Au with oxygen or a halogen, the gap in r²SCAN+rVV10 was typically 30 to 50% narrower than HSE06's, which may itself be too wide."], "structure": {"cell": {"a": 7.578, "c": 16.68}, "sites": [["K", "6c", 0, 0, 0.2613], ["Tl", "3a", 0, 0, 0], ["Rh", "3b", 0, 0, 0.5], ["Cl", "18f", 0.049, 0.2763, 0.5803]], "relaxed_in": "r²SCAN+rVV10", "before_relaxation": {"source": "a calculated one from the Alexandria database", "space_group": "R-3", "cell": {"a": 7.673, "c": 17.376}, "sites": [["K", "6c", 0, 0, 0.2679], ["Tl", "3a", 0, 0, 0], ["Rh", "3b", 0, 0, 0.5], ["Cl", "18f", 0.0475, 0.2746, 0.5784]]}}, "values": {"formation_energy_eV_per_atom": -1.525, "energy_above_hull_meV_per_atom": 42, "cohesive_energy_eV_per_atom": 3.31, "band_gap_eV": 1.8, "gap_is_direct": false, "least_direct_gap_eV": 1.93, "density_g_per_cm3": 3.59, "volume_Å3_per_atom": 27.65, "magnetic_order": "none", "formation_energy_with_spin_orbit_eV_per_atom": -1.509, "band_gap_with_spin_orbit_eV": 1.7, "least_direct_gap_with_spin_orbit_eV": 1.87, "dimensions_of_bonding": 3, "is_polar": false, "nearest_neighbours_Å": {"Rh–Cl": 2.35, "Tl–Cl": 3.02, "K–Cl": 3.15}, "neighbours": {"K": "9 Cl (3 at 3.15, 3 at 3.28 and 3 at 3.94 Å) [3 more Cl at 4.49 Å]", "Tl": "6 Cl at 3.02 Å [TlCl₆ octahedron, angles 81 to 99°]", "Rh": "6 Cl at 2.35 Å [RhCl₆ octahedron]", "Cl": "1 Rh at 2.35 Å, 1 Tl at 3.02 Å and 3 K (1 at 3.15, 1 at 3.28 and 1 at 3.94 Å)"}, "shortest_distances_of_other_pairs_Å": {"K–Rh": 3.98}, "lowest_mixture_of_other_formulas": [{"formula": "K3RhCl6", "space_group": "P2_1/c", "share_of_atoms": 0.667, "formation_energy_eV_per_atom": -1.784, "structure_is_from": "the Materials Project"}, {"formula": "Tl3RhCl6", "space_group": "P2_1/c", "share_of_atoms": 0.333, "formation_energy_eV_per_atom": -1.133, "structure_is_by_analogy": true}], "energy_above_that_mixture_meV_per_atom": 42}, "notes_on_the_results": {"notes": ["Through its 6 Cl, Tl shares corners with 6 Rh. Through its 6 Cl, Rh shares corners with 6 Tl. That count leaves out K.", "No moments survive from a start with parallel spins.", "The band gap is indirect, from the zone-boundary point k = (0, 0.5, 1) to the zone-boundary point k = (0.5, 0, 0.5). The least direct gap lies at a point near k = (0.22, 0, 1.22). Here k is in the reciprocal axes of the conventional cell."], "on_the_method": {"known_error": "On compounds with a large volume per atom in our tests, it missed measured formation enthalpies by 0.06 eV per atom and volumes by 1.7% on average. Its competing phases and elements may have used any of our builds. Put on one zero, their energies agreed within 0.13 meV per atom in nine of ten, but about one magnetic run in fifty ended in another state."}}, "run_times": {"relaxation_and_ground_state": ["The learned potential PET-MAD, first guess at the structure, which DFT may not use (10 atoms): 15 s on 4 vCPUs (AMD EPYC).", "Our DFT code, r²SCAN+rVV10 single point, 2 runs (10 atoms): 7 s (3×3×3 k-mesh) and 13 s (50 k-points, spin-polarised) on 4 vCPUs (Intel Xeon).", "Our DFT code, r²SCAN+rVV10 relaxation, 2 runs (10 atoms): 7 s (162 k-points, 2 steps) and 10 s (50 k-points, 7 steps) on 16 vCPUs (Intel Xeon).", "Our DFT code, r²SCAN+rVV10 single point with band energies, 2 runs (10 atoms, 50 k-points): 14 s (bands at 29 k-points) and 24 s (bands at 41 k-points) on 4 vCPUs (Intel Xeon).", "Our DFT code, r²SCAN+rVV10+SOC single point with band energies (10 atoms, 3×3×3 k-mesh, bands at 10 k-points): 7 s on 16 vCPUs (Intel Xeon).", "Together these used 11 vCPU-minutes."]}}